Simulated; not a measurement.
{"formula": "RhPdPt2", "space_group": "P4/mmm", "property": "magnetocrystalline anisotropy and orbital moments", "method": {"name": "r²SCAN with spin–orbit coupling, in the projected form, by second variation, summed by tetrahedra", "program": "dft", "known_error": "On 20 ferromagnetic metals in our tests, given their measured structures and orders, it had the measured easy direction for 16 and the anisotropy constant within a factor of two for 10, but another order can reverse its sign. r²SCAN has no unique form for spins that can tilt. On 60 random magnets with small cells, in the DFT code but with smearing, older PAW data and coarser k-meshes, the spin–orbit part in its multicollinear form, which we trust less, differed from the projected form's by a median of 21%, and had the other sign for 6. In the projected form, second variation came within 10% of self-consistent runs for 56 of the 58 of those that had both."}, "notes": ["The anisotropy field is 2K/M, the magnetic hardness is √(K/μ₀M²), and the bound on the energy product is for a coercivity as large as that field.", "With so heavy an element, second variation can be a third off a self-consistent result.", "The anisotropy is for 0 K, and includes the dipolar energy. We haven't tested the orbital moments against measurements.", "The remaining notes are on the crystal's structure and ground state.", "The magnetic orders were compared without spin–orbit coupling, which is strong on Rh, and can change which is lowest.", "r²SCAN can give a metal moments that are too large, or that the real one lacks, and can choose the wrong order."], "values": {"anisotropy_constant_MJ_per_m3": 7.0, "anisotropy_energy_meV_per_magnetic_atom": 2.6, "easy_axis": "c", "direction_is_clear_of_the_k_point_error": true, "anisotropy_field_T": 39, "magnetic_hardness_parameter": 6.56, "bound_on_the_energy_product_kJ_per_m3": 41, "spin_magnetisation_T": 0.45, "orbital_moments_μB": {"spins along c": {"Rh": 0.056, "Pd": 0.029, "Pt": 0.085}, "spins along [110]": {"Rh": 0.04, "Pd": 0.003, "Pt": 0.101}}}, "structure": {"cell": {"a": 2.75, "c": 7.875}, "sites": [["Rh", "1a", 0, 0, 0], ["Pd", "1b", 0, 0, 0.5], ["Pt", "2h", 0.5, 0.5, 0.2436]], "relaxed_in": "r²SCAN", "starting_structure": "a calculated one from the Alexandria database"}, "ground_state": {"method": "r²SCAN", "program": "dft", "energy_above_hull_meV_per_atom": 0, "magnetic_order": "ferromagnetic"}, "notes_on_the_results": {"notes": ["Spin–orbit coupling is added to the collinear state by second variation. In r²SCAN the spin moments within atomic spheres are Rh 1.18, Pd 0.35, Pt 0.43 μB. The magnetic atoms are taken to be those of Rh.", "The easy axis is c. Spins at right angles to it, along [110], cost 2.60 meV per magnetic atom more, so K = 7.00 MJ/m³, to within about 0.33 from the k-points and how they are summed.", "In meV per magnetic atom, the energy along [110] less that along c is made of +2.37 from spin–orbit coupling in second variation with smearing, +0.25 from removing the smearing and −0.01 from the dipolar fields between the atoms (without a sample's shape). Half the change in each element's spin–orbit energy is Rh −0.87, Pd −0.15, Pt +2.43. That splits what two elements cause together equally between them, and would add up to the first part if second order were exact. Here the shares add up to +1.42, which is far from it, so they are at best a rough guide to which element causes the anisotropy.", "Orbital moments are means over a site's atoms, projected on orthogonalised (Löwdin) atomic orbitals, in second variation, and positive where parallel to the atom's spin.", "The dipolar part is summed over the spin density of the run without spin–orbit coupling. It leaves out each atom's field on itself, taking an atom to be all the points that lie nearest to it.", "In its projected form, r²SCAN sees the spin density only along the direction that is being tested, so a tilt of the spins away from that direction has no exchange field.", "The finest k-mesh has 26,460 points. The directions' energies are summed on it by tetrahedra, which have no smearing but converge more slowly with the k-mesh. The density, the spin and orbital moments and the elements' shares have a Gaussian smearing of 0.1 eV. The PAW data and the cutoff, of 627 eV, are the defaults of the DFT code."]}, "run_times": {"this_property": ["r²SCAN single point (4 atoms, 980 k-points, spin-polarised): 17 s on 4 vCPUs (Intel Xeon).", "NumPy and SciPy, dipolar sum over the spin density: 2 s on 4 vCPUs (Intel Xeon).", "r²SCAN single point with force-theorem magnetic anisotropy, continued from the converged state, 2 runs (4 atoms, 980 k-points, spin-polarised): 96 s (7,840-point k-mesh for the non-self-consistent bands) and 3.1 min (26,460-point k-mesh for the non-self-consistent bands) on 4 vCPUs (Intel Xeon).", "Together these used 20 vCPU-minutes."]}}